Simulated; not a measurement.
{"formula": "BaBe2(BO3)2", "space_group": "Fddd", "property": "Seebeck coefficient against doping and temperature", "of": {"carriers": "holes"}, "method": {"name": "Boltzmann equation at a constant relaxation time, on HSE06's bands with spin–orbit coupling, as our own script fitted them to its levels and r²SCAN's", "program": "The DFT code and BoltzTraP2 26.3.1", "known_error": "In our only tests with gaps over 1 eV in r²SCAN, on three oxides and TiCoSb, whose gaps reach 2.2 eV, it fell short of all 14 measured coefficients, typically by a third."}, "notes": ["BoltzTraP2 interpolated the bands from 156 k-points that symmetry leaves distinct, and misses further points near the edges by about 2 meV.", "Each mass is that of one parabolic band with as many holes and the same conductivity or Seebeck coefficient.", "The values without an axis are for grains of all orientations side by side.", "While one sign of carrier conducts, the coefficient depends on how the relaxation time changes with energy, and not on its length. The second set of values has scattering in proportion to the density of states, which in doped crystals missed measurements by more, nearly always falling short, and sometimes had the wrong sign.", "Doping only moves the Fermi level in the static crystal's bands, which is crude at 10²¹ per cm³. Phonon drag and polarons are left out, and whether the crystal can be so doped or so heated isn't calculated.", "The remaining notes are on the crystal's structure and ground state.", "The gap in r²SCAN is typically 20 to 30% too narrow, by our tests."], "caution": "Some of these results are doubtful; see the notes after them.", "structure": {"origin_choice": 2, "cell": {"a": 6.289, "b": 11.735, "c": 12.999}, "sites": [["Ba", "8a", 0.125, 0.125, 0.125], ["Be", "16g", 0.125, 0.125, 0.5326], ["B", "16f", 0.125, 0.4102, 0.125], ["O", "16f", 0.125, 0.5273, 0.125], ["O", "32h", 0.0819, 0.3521, 0.0361]], "relaxed_in": "r²SCAN", "starting_structure": "a measured one from the Crystallography Open Database"}, "values": {"net_doping_per_cm3": [1e+18, 1e+19, 1e+20, 1e+21], "seebeck_coefficient_microvolt_per_K": {"300 K": [654, 457, 266, 114], "600 K": [761, 563, 366, 181], "900 K": [805, 606, 408, 214]}, "seebeck_coefficient_with_scattering_by_density_of_states_microvolt_per_K": {"300 K": [573, 376, 189, 48], "600 K": [685, 487, 292, 119], "900 K": [748, 549, 352, 166]}, "seebeck_coefficient_by_axis_microvolt_per_K": {"a": {"300 K": [653, 456, 265, 115], "600 K": [767, 568, 372, 190], "900 K": [816, 618, 420, 227]}, "b": {"300 K": [636, 438, 248, 81], "600 K": [718, 519, 322, 130], "900 K": [758, 560, 362, 165]}, "c": {"300 K": [668, 470, 279, 130], "600 K": [779, 581, 384, 198], "900 K": [818, 619, 421, 225]}}, "conductivity_over_relaxation_time_1e18_per_ohm_m_s": {"300 K": [0.012, 0.12, 1.2, 10], "600 K": [0.0093, 0.093, 0.92, 8.3], "900 K": [0.0074, 0.074, 0.73, 6.8]}, "conductivity_over_relaxation_time_by_axis_1e18_per_ohm_m_s": {"a": {"300 K": [0.0062, 0.062, 0.6, 5.0], "600 K": [0.0048, 0.048, 0.47, 4.3], "900 K": [0.0039, 0.039, 0.39, 3.7]}, "b": {"300 K": [0.012, 0.12, 1.2, 8.6], "600 K": [0.0074, 0.073, 0.72, 5.6], "900 K": [0.0047, 0.047, 0.46, 3.8]}, "c": {"300 K": [0.018, 0.18, 1.8, 17], "600 K": [0.016, 0.16, 1.6, 15], "900 K": [0.014, 0.14, 1.3, 13]}}, "fermi_level_below_the_valence_band_top_eV": {"300 K": [-0.13, -0.07, -0.01, 0.09], "600 K": [-0.33, -0.21, -0.09, 0.05], "900 K": [-0.55, -0.38, -0.2, 0.0]}, "conductivity_mass_in_electron_masses": {"300 K": [2.3, 2.3, 2.4, 2.8], "600 K": [3.0, 3.0, 3.1, 3.4], "900 K": [3.8, 3.8, 3.8, 4.1]}, "seebeck_mass_in_electron_masses": {"300 K": [3.5, 3.5, 3.6, 4.2], "600 K": [4.0, 4.0, 4.0, 4.1], "900 K": [3.7, 3.7, 3.7, 3.6]}, "highest_power_factor_over_relaxation_time_1e10_W_per_m_K2_s": {"300 K": 13, "600 K": 27, "900 K": 31}, "doping_at_that_power_factor_per_cm3": {"300 K": 9e+20, "600 K": 1e+21, "900 K": 1e+21}, "seebeck_coefficient_at_that_power_factor_microvolt_per_K": {"300 K": 122, "600 K": 181, "900 K": 214}, "gap_of_these_bands_eV": 7.37}, "ground_state": {"method": "r²SCAN", "program": "dft", "energy_above_hull_meV_per_atom": 0, "magnetic_order": "none"}, "notes_on_the_results": {"notes": ["The bands are r²SCAN's, corrected by a fit to HSE06's own levels at 50 k-points. Near the edges the fit misses a point that is left out of it by about 10 meV, on average.", "The bands have a gap of 7.37 eV, against a gap of 6.26 eV in r²SCAN with spin–orbit coupling.", "Within 0.3 eV of their top, the valence bands have maxima at a point near k = (0, 0.81, 0) (2 valleys). Here k is in the reciprocal axes of the conventional cell. Valleys with a barrier of under 15 meV between them count as one.", "The highest power factor is sought among the dopings of 10¹⁷ to 10²¹ per cm³ that give the coefficient the carriers' own sign, and leave the Fermi level within 0.5 eV of the gap. At 600 and 900 K it is still rising at one of those limits."]}, "run_times": {"this_property": ["r²SCAN+SOC single point with band energies, 6 runs (22 atoms, 45 k-points): from 11 s (bands at 8 k-points) to 41 s (bands at 88 k-points) on 16 vCPUs (AMD EPYC), summing to 2.0 min.", "Gaussian-process model of a hybrid's correction to the bands, 4 runs: 2 to 3 s each on 4 vCPUs (AMD EPYC), summing to 9 s.", "HSE06+SOC single point with band energies, 3 runs (22 atoms, 3×3×3 k-mesh, light settings): from 96 s (bands at 12 k-points) to 2.2 min (bands at 18 k-points) on 16 vCPUs (AMD EPYC), summing to 5.4 min.", "BoltzTraP2, band interpolation and Boltzmann transport (22 atoms, 15 bands, 156 irreducible k-points): 17 s on 4 vCPUs (AMD EPYC).", "BoltzTraP2, band interpolation and search for valleys (22 atoms, 15 bands, 156 irreducible k-points): 10 s on 4 vCPUs (AMD EPYC).", "Together these used 2.0 vCPU-hours."]}}